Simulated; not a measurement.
{"formula": "Co2CrAl", "space_group": "Fm-3m", "property": "relaxed structure and formation energy", "method": {"name": "r²SCAN", "program": "dft", "known_error": "On magnetic metals in our tests, it missed measured formation enthalpies by 0.08 eV per atom and volumes by 2% on average."}, "notes": ["A learned potential took the relaxation's first steps, and DFT finished it. No distortion of lower symmetry was looked for, except any that an order of spins or orbitals brings, so the crystal may be unstable against one.", "The hull is built from a list of measured and predicted phases of these elements, in the same method. Most of those were relaxed by a learned potential and then loosely by DFT, which in a few left the potential's cell as it was.", "In our tests the cohesive energies of 22 transition metals missed by 0.4 eV per atom on average, and a compound carries its elements' errors in proportion.", "The states at the Fermi level are averaged over about 0.1 eV.", "Our list of phases has no other structure of this formula, so none was compared.", "r²SCAN puts the magnetic metals Cr, Fe and Co too low in energy beside many of their compounds, so one that has been made can seem unstable, most of all where that element is among its competing phases. In our tests, the formation energies of CoSb, Co₂P, Zr₂Co, HfCo₂, FeGe, FeSi and Cr₃Si lay about 0.1 to 0.2 eV per atom above measured ones, but those of Pt's alloys with Cr or Fe (CrPt₃, FePt, FePt₃ and Fe₃Pt) lay about as far below.", "r²SCAN can give a metal moments that are too large, or that the real one lacks, and can choose the wrong order."], "values": {"formation_energy_eV_per_atom": -0.195, "energy_above_hull_meV_per_atom": 73, "cohesive_energy_eV_per_atom": 4.33, "band_gap_eV": 0.0, "states_at_fermi_level_per_eV_per_atom": 0.53, "unenhanced_sommerfeld_coefficient_mJ_per_K2_per_mol_of_atoms": 1.26, "density_g_per_cm3": 7.19, "volume_Å3_per_atom": 11.36, "magnetic_order": "ferromagnetic", "kind_of_order_is_decided_in_this_method": true, "net_moment_μB_per_formula_unit": 3.0, "dimensions_of_bonding": 3, "is_polar": false, "nearest_neighbours_Å": {"Co–Al": 2.45, "Co–Cr": 2.45}, "neighbours": {"Co": "4 Cr at 2.45 Å, 4 Al at 2.45 Å and 6 Co at 2.83 Å", "Cr": "8 Co at 2.45 Å and 6 Al at 2.83 Å", "Al": "8 Co at 2.45 Å and 6 Cr at 2.83 Å"}, "lowest_mixture_of_other_formulas": [{"formula": "CoAl", "space_group": "Pm-3m", "share_of_atoms": 0.5, "formation_energy_eV_per_atom": -0.537, "structure_is_from": "the Materials Project"}, {"formula": "Co", "share_of_atoms": 0.25}, {"formula": "Cr", "share_of_atoms": 0.25}], "energy_above_that_mixture_meV_per_atom": 73}, "measured": ["Measured: band gap 0 eV (L2_1, metallic, no gap).", "Measured: saturation moment per atom 0.325 μB (approximate value, sample possibly site-disordered).", "Measured: saturation moment per atom 0.325 μB (low temperature compared to Tc, SQUID magnetometry).", "Measured: saturation moment per atom 0.388 μB (at 4.2 or 5 K)."], "structure": {"cell": {"a": 5.665}, "sites": [["Co", "8c", 0.25, 0.25, 0.25], ["Cr", "4a", 0, 0, 0], ["Al", "4b", 0.5, 0.5, 0.5]], "relaxed_in": "r²SCAN", "before_relaxation": {"source": "a calculated one from the Materials Project", "space_group": "Fm-3m", "cell": {"a": 5.709}, "sites": [["Co", "8c", 0.25, 0.25, 0.25], ["Cr", "4a", 0, 0, 0], ["Al", "4b", 0.5, 0.5, 0.5]]}}, "notes_on_the_results": {"notes": ["The formation energy is relative to ferromagnetic fcc Co (lower in r²SCAN than its usual form), antiferromagnetic bcc Cr and fcc Al.", "The relaxed crystal is itself among the listed phases, one from the Materials Project, and the Materials Project or the COD lists a sample in its space group."]}, "run_times": {"relaxation_and_ground_state": ["r²SCAN single point, 14 runs: from 3 s (4 atoms, 1,024 k-points, light settings) to 42 s (8 atoms, 512 k-points, spin-polarised, light settings) on 4 vCPUs (Intel Xeon), summing to 4.0 min.", "r²SCAN single point, 4 runs (spin-polarised): from 14 s (16 atoms, 256 k-points, light settings) to 2.4 min (16 atoms, 1,728 k-points) on 16 vCPUs, summing to 3.9 min.", "r²SCAN relaxation (4 atoms, 9×9×9 k-mesh, spin-polarised, 4 steps): 12 s on 4 vCPUs (Intel Xeon).", "r²SCAN relaxation, 5 runs (spin-polarised): from 15 s (4 atoms, 17×17×17 k-mesh, 2 steps) to 83 s (16 atoms, 210 k-points, 5 steps) on 16 vCPUs, summing to 4.6 min.", "r²SCAN single point with band energies, 2 runs (4 atoms, 6,912 k-points, spin-polarised): 63 s (bands at 5 k-points) and 82 s (bands at 145 k-points) on 4 vCPUs (Intel Xeon).", "Together these used 2.7 vCPU-hours."]}}